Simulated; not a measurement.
{"series": "on α-cristobalite SiO₂(101) with 4.9 single silanols per nm²: first SiH₂(NEt₂)₂ binds at O–H and loses NEt₂ as HNEt₂; and in this step the radical OH replaces the grafted group's L, which leaves as a radical", "what_changes": "which ligand L reacts", "about": "These values are gathered from the members' own records, and the series may have further members that aren't given here. A pair of members is compared in the methods that have both. The methods disagree on it if two put it in opposite orders, each by more than any stated margin, and it's otherwise too close to tell if one is within that margin. Signs are counted likewise. A percentage is null where the mean size is within the margin. Agreement between methods doesn't show that they're right.", "quantities": [{"quantity": "the reaction energy, in eV", "methods_and_checks": ["Plane-wave PAW DFT on slabs in the DFT code, with no zero-point terms. A learned potential proposed the structures, r²SCAN+rVV10 converged them, and any other method is a single point on those. This sort of step hasn't been checked against measurements. Where 17 of our saddles' energies from the gas were set against experiments, mostly for small molecules on silicon and metals, r²SCAN+rVV10 was off by 0.38 eV on average (70% of their mean size), and too low in 16. On the same structures the error was 0.30 eV (55%) in rev-vdW-DF2, 0.28 eV (51%) in RPBE. RPBE has no dispersion term, so can put a state that dispersion binds, as it does a large adsorbed molecule, far too high. The methods' agreement is therefore also counted without it. A value “on a cluster” is a hybrid's on the slab, corrected to the named method on a cluster that is cut from it, and so isn't independent of that hybrid's."], "members": [{"member": "H", "note": "Its own record lists a doubt.", "r²SCAN+rVV10": -1.84, "CCSD(T) on a cluster": -1.87, "HSE06-D3(BJ)": -1.83, "rev-vdW-DF2": -1.78, "RPBE": -1.54, "ωB97M-V": -1.87}, {"member": "NEt₂", "note": "Its radical was aimed by rule.", "r²SCAN+rVV10": -1.62, "HSE06-D3(BJ)": -1.51, "rev-vdW-DF2": -1.62, "RPBE": -2.08, "ωB97M-V": -1.5}], "agreement": {"margin": 0.03, "all methods but CCSD(T) on a cluster and RPBE": {"on_each_member's_sign": {"agree": 2, "disagree": 0}, "on_each_pair's_order": {"agree": 1, "disagree": 0}}, "all methods": {"on_each_member's_sign": {"agree": 2, "disagree": 0}, "on_each_pair's_order": {"agree": 0, "disagree": 1}}, "HSE06-D3(BJ) against r²SCAN+rVV10": {"on_each_member's_sign": {"agree": 2, "disagree": 0}, "on_each_pair's_order": {"agree": 1, "disagree": 0}, "mean_difference": 0.06, "mean_absolute_difference_as_percent_of_the_mean_size": 3.5, "mean_absolute_difference_in_changes_between_members_as_percent_of_their_mean_size": 45.5}, "rev-vdW-DF2 against r²SCAN+rVV10": {"on_each_member's_sign": {"agree": 2, "disagree": 0}, "on_each_pair's_order": {"agree": 1, "disagree": 0}, "mean_difference": 0.03, "mean_absolute_difference_as_percent_of_the_mean_size": 1.7, "mean_absolute_difference_in_changes_between_members_as_percent_of_their_mean_size": 27.3}, "ωB97M-V against r²SCAN+rVV10": {"on_each_member's_sign": {"agree": 2, "disagree": 0}, "on_each_pair's_order": {"agree": 1, "disagree": 0}, "mean_difference": 0.045, "mean_absolute_difference_as_percent_of_the_mean_size": 4.3, "mean_absolute_difference_in_changes_between_members_as_percent_of_their_mean_size": 68.2}, "RPBE against r²SCAN+rVV10": {"on_each_member's_sign": {"agree": 2, "disagree": 0}, "on_each_pair's_order": {"agree": 0, "disagree": 1}, "mean_difference": -0.08, "mean_absolute_difference_as_percent_of_the_mean_size": 22.0, "mean_absolute_difference_in_changes_between_members_as_percent_of_their_mean_size": 345.5}}}]}